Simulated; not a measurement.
{"what": "Modifying a surface, as before an etch: H replaced by Cl, on 4H-SiC(0001), with one H on each top Si atom", "coverage": "3 exchanges in the cell, which is 3.1 per nm², or 1/4 for each (1×1) cell of the unreconstructed face", "series": "The coverage changes, through 1, 3, 6, 9 and 12 in the cell.", "method": "Plane-wave PAW DFT in our DFT code, with a smooth cutoff centred on 570 eV, a Γ-centred 3×3 mesh, a dipole correction, and Gaussian smearing of 0.02 eV, extrapolated to zero. Slabs and gases were relaxed in r²SCAN+rVV10. RPBE, rev-vdW-DF2 and HSE06 are single points on the r²SCAN+rVV10 structures and lattice, and of those only rev-vdW-DF2 has dispersion. The cell keeps the untreated lattice, so a modified layer can be strained. Energies have no zero-point, thermal or spin–orbit terms, and none is a barrier. Each slab's energy had a search for lower electronic states, spin-polarised ones included (a lighter one in HSE06). Each gas is the lowest of a few shapes, in each functional's own lowest spin, which needn't be the measured ground state.", "starting_surface": "C₄₈H₂₄Si₄₈, over 98.3 Å². The slab was cut from the bulk crystal, with 4 bilayers and an H-capped back. The lowest bilayer and its H are held. It ends on a hexagonally stacked bilayer, which is one of this polytype's two sorts of terrace.", "search": "Basin hopping with short anneals, on the learned potentials PET-MAD-XS and PET-MAD-S (1.6), which have no spin, tried 8,041 structures, with the added atoms on the surface, in its bonds and beneath it. The lowest structures with other added elements were also tried here, first on a learned potential. The surface's own atoms could move, but none was added or lost beyond the exchange, which fixes only the net composition. A structure didn't count if a molecule had come off (but for a hydride that hydrogen bonds hold), if two like added atoms had bonded, if one lay among the held atoms, or if it stood over 6 Å above the starting top. DFT calculated 5 of them and relaxed 4, with PET-MAD-S choosing the optimiser's steps. The lowest in this cell needn't be the real surface's form, nor one that it can reach.", "known_errors": "This kind's check against measurements passed for structures, and missed for energies and levels. In r²SCAN+rVV10, 25 bond lengths of adatoms on metals, Si and Ge were off by a mean 1.3% (0.03 Å), and the commonest site was right in all 30 layers, though for I on Ni(100) the lowest structure was a rebuilt one, and not the measured overlayer. It overbound H, O, Cl and I on metals by a mean 12% of the bond to the free atom (0.41 eV in 14 cases, against a mark of 8%), and by 28% in the four with a halogen. On those 14, rev-vdW-DF2 erred by 12% and RPBE by 5%. They take the lowest calculated coverage, which can be below the measured one. In r²SCAN+rVV10, eight changes of a work function, ionisation energy or electron affinity were off by a mean 38% (0.51 eV, against a mark of 25%), and 11 of 12 measured signs were right. The largest error was 87% (2.6 eV), for O on diamond, where the search found a rebuilt layer that the real surface needn't have. No binding energy was checked on a semiconductor. Against nine measured enthalpies of reactions among main-group gases, the bare electronic energies were off by a mean 2% (0.16 eV) in r²SCAN+rVV10, 8% in RPBE, 5% in rev-vdW-DF2 and 2% in HSE06. Against four of tungsten's fluorides, which also lack spin–orbit coupling, r²SCAN+rVV10 overbound by a mean 7% (0.9 eV). Removal energies haven't been checked against measurements, and aren't etch rates. They can jump by several eV between coverages, with how well the hole heals. Of about 1,600 whose remaining atoms another calculation also reached, a fifth were over 10% lower with the rest in its lowest known form. RPBE's removal energies can be far below the others'. In one test each on Si, TiN and HfO₂, relaxing the slabs in RPBE at its own volume raised them by 1, 5 and 19% (up to 0.65 eV), which closed under a fifth of that difference. A second search, twice as hard and from another seed, ended over 0.05 eV a cell above or below the first in 3 of 78 plain overlayers, and in 33 of 76 rebuilt layers. Those 33 differed by a median 3% of the mean reaction energy (0.04 eV), and four by over 10%. On the same structures and one k-point, VASP differed from our DFT code by a mean 0.7% in both 173 reaction energies (0.01 eV) and 100 removal energies (0.03 eV).", "lowest_structure_in_r²SCAN+rVV10": "The added atoms lie on the surface, and break none of its back bonds.", "reaction_energies_eV (negative is downhill)": [{"reaction": "H(surface) + HCl(g) → Cl(surface) + H₂(g)", "mean_from_the_starting_surface": {"r²SCAN+rVV10": -0.98, "RPBE": -0.61, "rev-vdW-DF2": -0.94, "HSE06": -0.72}, "methods_on_its_sign": "they agree", "mean_from_1_to_3_in_the_cell": {"r²SCAN+rVV10": -0.98, "RPBE": -0.6, "rev-vdW-DF2": -0.94, "HSE06": -0.72}}, {"reaction": "H(surface) + 1/2 Cl₂(g) → Cl(surface) + 1/2 H₂(g)", "mean_from_the_starting_surface": {"r²SCAN+rVV10": -1.94, "RPBE": -1.52, "rev-vdW-DF2": -1.8, "HSE06": -1.7}, "methods_on_its_sign": "they agree"}], "taking_off_an_atom": {"about": "The energy to take one atom of the surface into the gas, alone or with ligands from within 5 Å. PET-MAD-S ranked up to 12 unlike atoms that have enough within that reach, mostly with only their own and the nearest others, and DFT relaxed what the easiest of those left behind. That had no further search, so each value is an upper bound on its reaction's energy in this cell. A lone atom was taken from a modified site. Bonds and moves are net changes, since a like atom can drop into the hole. Only these products were tried.", "from_this_surface": [{"leaves_as": "SiCl(g)", "its_unpaired_electrons_in_r²SCAN+rVV10": 1, "energy_eV": {"r²SCAN+rVV10": 8.42, "RPBE": 6.98, "rev-vdW-DF2": 8.03, "HSE06": 8.02}, "methods_on_the_sign": "they agree", "bonds_cut": {"C–Si": 3, "Si–H": 1, "Si–Cl": 1}, "net_bonds_gained_by_the_rest": {"C–H": 1}, "its_ligands": "It had none of its 1 ligand, and took 1 from other atoms.", "atoms_tried": 2, "largest_move_of_the_rest_Å": 1.93}], "from_the_starting_surface": [{"leaves_as": "SiH(g)", "its_unpaired_electrons_in_r²SCAN+rVV10": 1, "energy_eV": {"r²SCAN+rVV10": 8.94, "RPBE": 7.86, "rev-vdW-DF2": 8.6, "HSE06": 8.72}, "methods_on_the_sign": "they agree", "bonds_cut": {"C–Si": 3, "Si–H": 2}, "net_bonds_gained_by_the_rest": {"C–H": 1}, "its_ligands": "It had 1 of its 1 ligand, but by the net change it left 1 of those behind, and took 1 from other atoms.", "atoms_tried": 1, "largest_move_of_the_rest_Å": 1.93}]}, "the_modified_layer": {"about": "All in r²SCAN+rVV10, as means over each group. For the surface's own atoms, two numbers are the values before and after the modification. Bonds are judged by distance. A back bond joins two of the starting surface's atoms, other than H and terminal groups, and counts as broken once it's 25% longer or another atom has gone into it. ICOHP (more negative for a stronger covalent bond, and not a bond energy) and the bond order ICOBI come from our DFT code's own, still provisional projection, and compare only between bonds of the same elements. Bader's charges are left out where their basins are in doubt. Löwdin's depend on the projection, and show only trends.", "added_atoms": [{"atoms": "3 Cl, bonded to 1 Si", "height_over_those_Å": 2.07, "Bader_charge_e": -0.78, "Löwdin_charge_e": -0.24, "Cl–Si": {"length_Å": 2.068, "ICOHP_eV": -7.37, "ICOBI": 0.86}}], "lowest_and_highest_added_atom_over_the_starting_top_Å": [0.56, 0.56], "mean_distance_to_the_nearest_like_added_atom_Å": {"Cl": 5.33}, "the_surface's_atoms": [{"atoms": "3 Si, bonded to 1 Cl of the added atoms", "rise_Å": -0.02, "Bader_charge_e": [2.87, 2.93], "change_of_Löwdin_charge_e": 0.16, "back_bonds_an_atom": {"before": 3.0, "kept": 3.0}, "kept_back_bonds": {"to": "C", "length_Å": [1.879, 1.869], "ICOHP_eV": [-7.02, -7.2], "ICOBI": [0.842, 0.826]}}], "broken_back_bonds_in_the_cell": 0}, "levels_eV": {"about": "The edges are the highest filled and lowest empty levels on the mesh, from the vacuum over the top face. The whole slab's are often states of its untreated back, so the upper half's take only levels with a third or more of their weight above about the starting slab's middle, and can jump by 1 eV or more as a level crosses that share. They are a thin slab's, which may be surface states, and aren't the bulk's ionisation energy or electron affinity.", "edges": {"r²SCAN+rVV10": {"before": {"whole_slab": [-6.13, -3.29], "upper_half": [-6.39, -3.29]}, "after": {"whole_slab": [-6.54, -3.72], "upper_half": [-6.8, -3.72]}}, "HSE06": {"before": {"whole_slab": [-6.5, -3.08], "upper_half": [-6.76, -3.08]}, "after": {"whole_slab": [-6.95, -3.55], "upper_half": [-7.22, -3.55]}}}, "rise_of_the_vacuum_level_over_the_held_atoms'_potential": {"r²SCAN+rVV10": 0.41, "RPBE": 0.39, "rev-vdW-DF2": 0.39, "HSE06": 0.45}}, "other_structures": {"others_that_r²SCAN+rVV10_relaxed_to_within_0.01_to_0.2_eV_a_cell": 2}, "structure": {"about": "Relaxed in r²SCAN+rVV10, in Cartesian Å, and without its 77 deepest atoms.", "cell": [[10.652, 0.0, 0.0], [-5.326, 9.225, 0.0], [0.0, 0.0, 30.0]], "added": ["Cl 2.66 1.53 13.32", "Cl 0.00 6.15 13.32", "Cl 7.99 1.54 13.32"], "others": ["H 0.00 9.22 12.77", "H 0.00 3.07 12.77", "H -2.70 7.67 12.76", "H 5.33 9.19 12.76", "H 2.69 4.63 12.76", "H 2.69 7.66 12.76", "H 5.33 3.11 12.76", "H 7.95 4.63 12.76", "H 5.33 6.15 12.76", "Si 0.00 9.22 11.29", "Si 0.00 3.07 11.29", "Si -2.67 7.68 11.28", "Si 5.32 9.22 11.28", "Si 2.67 4.62 11.28", "Si 2.67 7.68 11.28", "Si 7.98 4.62 11.28", "Si 5.32 3.08 11.28", "Si 5.33 6.15 11.27", "Si 0.00 6.15 11.25", "Si 2.66 1.54 11.25", "Si 7.99 1.54 11.25", "C -0.89 4.61 10.66", "C -0.89 7.68 10.66", "C 1.78 3.07 10.66", "C 1.78 9.22 10.66", "C 4.44 1.54 10.66", "C 9.76 1.54 10.66", "C 1.78 0.00 10.65", "C 7.10 3.07 10.65", "C 1.77 6.15 10.65", "C 4.44 4.61 10.64", "C 4.44 7.68 10.64", "C 7.10 6.15 10.64", "Si -0.89 4.61 8.77", "Si -0.89 7.69 8.77", "Si 1.78 3.08 8.77", "Si 1.78 9.22 8.77", "Si 4.44 1.54 8.77", "Si -0.89 1.54 8.77", "Si -3.55 9.22 8.76"]}, "run_times": ["r²SCAN+rVV10 relaxation of the starting surface in our DFT code, with other functionals' single points (120 atoms): 1,669 s on 16 vCPUs (Intel Xeon).", "r²SCAN+rVV10 relaxations of a gas in our DFT code, with other functionals' single points, 5 runs (2 atoms): 29 to 682 s each on 8 vCPUs (AMD EPYC).", "r²SCAN+rVV10 relaxations with the treatment undone, in our DFT code (120 atoms): 258 s on 16 vCPUs (Intel Xeon).", "r²SCAN+rVV10 relaxations of the surfaces that products leave behind, in our DFT code, with other functionals' single points, 4 runs (118 atoms): 731 to 3,516 s each on 16 vCPUs (AMD EPYC, Intel Xeon).", "HSE06 single points in our DFT code, from r²SCAN+rVV10's states (120 atoms): 1,717 s on 32 vCPUs (Intel Xeon).", "HSE06 single points in our DFT code, from r²SCAN+rVV10's states, 3 runs (118 to 120 atoms): 40 to 57 s each on one H100.", "basin hopping on the learned potentials PET-MAD-XS and PET-MAD-S (1.6), 2 runs (120 atoms): 1,162 to 1,370 s each on 16 vCPUs (Intel Xeon).", "r²SCAN+rVV10 relaxations of a coverage's candidates in our DFT code, with other functionals' single points (120 atoms): 1,187 s on 16 vCPUs (Intel Xeon).", "relaxations with a learned potential, and not DFT (120 atoms): 1 s on one shared H100."]}